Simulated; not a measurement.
{"formula": "Sr2ScPaO6", "space_group": "P2_1/c", "property": "refractive index and optical absorption", "method": {"name": "r²SCAN by independent particles, moved to HSE06's gap, without excitons, local fields, phonons or spin–orbit coupling", "program": "dft", "known_error": "In our tests on 54 crystals with direct gaps over 1.2 eV, it missed the refractive index measured below the gap by 3% on average, while Abbe numbers were about a quarter too high, and absorption near the edge was often only half the measured."}, "notes": ["If p, d or f levels of Pa form a band edge, spin–orbit coupling mixes them, which can brighten a weak or forbidden transition, though not one that parity forbids, and can shrink the spread between polarisations. r²SCAN misplaces the f levels of Pa, so the transitions from or to them are unreliable.", "The onsets share the error of HSE06's gap. In our three tests on gaps that end in an empty f level, HSE06 without spin–orbit coupling lay 0 to 1.1 eV above the measured optical gap.", "The remaining notes are on the crystal's structure and ground state.", "Few compounds of Pa have been made, so a missing competing phase is likelier than usual.", "Where empty 5f levels set the gap, that in r²SCAN can be far narrower than a hybrid functional's, and we haven't tested it against measurement.", "With spin–orbit coupling a gap in r²SCAN is usually too narrow, so it needn't be nearer the real one than the gap without."], "caution": "Some of these results are doubtful; see the notes after them.", "structure": {"cell": {"a": 5.87, "b": 5.95, "c": 10.172, "beta": 124.99}, "sites": [["Sr", "4e", 0.2394, 0.0385, 0.7493], ["Sc", "2a", 0, 0, 0], ["Pa", "2d", 0.5, 0, 0.5], ["O", "4e", 0.1599, 0.2119, 0.4543], ["O", "4e", 0.2402, 0.7073, 0.4532], ["O", "4e", 0.3337, 0.0269, 0.2467]], "relaxed_in": "r²SCAN", "starting_structure": "a calculated one from the Alexandria database"}, "values": {"refractive_index_at_long_wavelengths": 1.93, "electronic_permittivity": 3.72, "refractive_index_at_589_nm": 1.96, "refractive_index_at_589_nm_by_polarisation": {"at 21° from c": 1.95, "along b": 1.96, "at 14° from a": 1.97}, "birefringence_at_long_wavelengths": 0.013, "birefringence_at_589_nm": 0.014, "abbe_number": 44, "onset_of_direct_absorption_at_1_per_μm_eV": 5.94, "onset_above_band_gap_eV": 0.52, "onset_of_direct_absorption_at_10_per_μm_eV": 6.27, "direct_absorption_at_589_nm_per_μm": 0, "efficiency_of_an_ideal_solar_cell_0.5_μm_thick_by_direct_absorption_percent": 0.0}, "ground_state": {"method": "r²SCAN", "program": "dft", "energy_above_hull_meV_per_atom": 0, "magnetic_order": "none"}, "notes_on_the_results": {"notes": ["Every transition is moved up by 1.63 eV, which makes the least direct gap 5.51 eV, as in HSE06. The band gap in HSE06 is 5.43 eV, and without phonons nothing is absorbed between the two.", "The transition across r²SCAN's least direct gap, at Γ, is forbidden or nearly so: its Kane energy 2|p|²/m is under 0.01 eV. The first transition at that point whose mean Kane energy is 1 eV or more lies 1.82 eV higher.", "Direct absorption that is under 1 per μm, but can still matter in a thick piece, begins at the least direct gap of 5.51 eV.", "Some polarisation reaches 1 per μm at 5.69 eV, and at 6.13 eV all of them do, a spread of 0.44 eV. The first polarisation lies along b and the last along b, 0° apart. In between, the strongest absorption falls back to 0.83 per μm, at 5.80 eV.", "Up to 13 eV, the mean ε₂, smoothed by 0.1 eV, has a peak of 5.8 at 10.6 eV.", "Spin–orbit coupling, which is left out, narrows the least direct gap by 0.23 eV, and may move the onsets by as much."]}, "run_times": {"this_property": ["HSE06 single point with band energies (20 atoms, 24 k-points, bands at 6 k-points): 2.6 min on 16 vCPUs (Intel Xeon).", "r²SCAN single point with independent-particle optics (20 atoms, 60 k-points, 196 bands, k·p interpolation between the k-points): 3.1 min on 4 vCPUs (Intel Xeon).", "r²SCAN single point with independent-particle optics (20 atoms, 60 k-points, 1 k-point for the optics, 90 empty bands): 53 s on 4 vCPUs (Intel Xeon).", "Together these used 57 vCPU-minutes."]}}